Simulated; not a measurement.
{"formula": "C12H14CoLiN10O2", "space_group": "C2/c", "property": "electric field gradients and quadrupole couplings", "method": {"name": "r²SCAN+rVV10", "program": "dft", "known_error": "In our tests on 74 crystals, 83 quadrupole couplings of various elements lay typically 10% from the measured ones, and within 25% four times in five, though small ones can be far off."}, "notes": ["The gradients are for atoms at rest. Vzz is the tensor's principal value of largest size. A coupling is the size of eQVzz/h, for the isotope's tabulated quadrupole moment Q (Stone, IAEA, INDC(NDS)-0833, 2021). A site's number counts its element's sites in the structure's order.", "Our tests had no ²H, and no ¹⁴N in a molecule. Where water or a CH₃, NH₃ or NH₄ group turns, a measured coupling is an average, and can be far smaller.", "The remaining notes are on the crystal's structure and ground state.", "The gap in r²SCAN+rVV10 is typically 20 to 30% too narrow, by our tests."], "caution": "Some of these results are doubtful; see the notes after them.", "values": {"sites": {"Li": {"Vzz_1e21_V_per_m2": -0.084, "asymmetry": 0.95, "isotope": "7Li", "quadrupole_coupling_size_MHz": 0.081, "highest_NQR_line_MHz": 0.046}, "Co": {"Vzz_1e21_V_per_m2": 0.65, "asymmetry": 0.52, "Vzz_axis": "towards a neighbouring C", "isotope": "59Co", "quadrupole_coupling_size_MHz": 6.56, "highest_NQR_line_MHz": 1.37}, "C1": {"Vzz_1e21_V_per_m2": -5.49, "asymmetry": 0.02}, "C2": {"Vzz_1e21_V_per_m2": -5.47, "asymmetry": 0.02}, "C3": {"Vzz_1e21_V_per_m2": -5.71, "asymmetry": 0.08}, "C4": {"Vzz_1e21_V_per_m2": -2.05, "asymmetry": 0.11}, "C5": {"Vzz_1e21_V_per_m2": -2.69, "asymmetry": 0.33}, "C6": {"Vzz_1e21_V_per_m2": -2.63, "asymmetry": 0.29}, "O": {"Vzz_1e21_V_per_m2": -12.6, "asymmetry": 0.82, "isotope": "17O", "quadrupole_coupling_size_MHz": 7.77, "highest_NQR_line_MHz": 2.12}, "N1": {"Vzz_1e21_V_per_m2": -6.95, "asymmetry": 0.0, "isotope": "14N", "quadrupole_coupling_size_MHz": 3.44, "highest_NQR_line_MHz": 2.58}, "N2": {"Vzz_1e21_V_per_m2": -6.79, "asymmetry": 0.02, "isotope": "14N", "quadrupole_coupling_size_MHz": 3.36, "highest_NQR_line_MHz": 2.54}, "N3": {"Vzz_1e21_V_per_m2": 2.98, "asymmetry": 0.96, "isotope": "14N", "quadrupole_coupling_size_MHz": 1.47, "highest_NQR_line_MHz": 1.46}, "N4": {"Vzz_1e21_V_per_m2": -6.48, "asymmetry": 0.03, "isotope": "14N", "quadrupole_coupling_size_MHz": 3.2, "highest_NQR_line_MHz": 2.43}, "N5": {"Vzz_1e21_V_per_m2": -3.42, "asymmetry": 0.68, "isotope": "14N", "quadrupole_coupling_size_MHz": 1.69, "highest_NQR_line_MHz": 1.56}, "H1": {"Vzz_1e21_V_per_m2": 3.18, "asymmetry": 0.14, "isotope": "2H", "quadrupole_coupling_size_MHz": 0.22, "highest_NQR_line_MHz": 0.172}, "H2": {"Vzz_1e21_V_per_m2": 2.93, "asymmetry": 0.09, "isotope": "2H", "quadrupole_coupling_size_MHz": 0.203, "highest_NQR_line_MHz": 0.157}, "H3": {"Vzz_1e21_V_per_m2": 2.91, "asymmetry": 0.1, "isotope": "2H", "quadrupole_coupling_size_MHz": 0.201, "highest_NQR_line_MHz": 0.156}, "H4": {"Vzz_1e21_V_per_m2": 2.76, "asymmetry": 0.12, "isotope": "2H", "quadrupole_coupling_size_MHz": 0.191, "highest_NQR_line_MHz": 0.149}, "H5": {"Vzz_1e21_V_per_m2": 3.47, "asymmetry": 0.12, "isotope": "2H", "quadrupole_coupling_size_MHz": 0.24, "highest_NQR_line_MHz": 0.187}, "H6": {"Vzz_1e21_V_per_m2": 2.93, "asymmetry": 0.09, "isotope": "2H", "quadrupole_coupling_size_MHz": 0.203, "highest_NQR_line_MHz": 0.157}, "H7": {"Vzz_1e21_V_per_m2": 2.97, "asymmetry": 0.14, "isotope": "2H", "quadrupole_coupling_size_MHz": 0.205, "highest_NQR_line_MHz": 0.161}}}, "structure": {"cell": {"a": 15.427, "b": 7.603, "c": 16.709, "beta": 113.52}, "sites": [["Li", "4e", 0, 0.3596, 0.25], ["Co", "4a", 0, 0, 0], ["C", "8f", 0.0094, 0.1479, 0.0924], ["C", "8f", 0.0194, 0.1871, 0.9366], ["C", "8f", 0.1308, 0.033, 0.5493], ["C", "8f", 0.1555, 0.4731, 0.5825], ["C", "8f", 0.189, 0.0348, 0.3482], ["C", "8f", 0.2273, 0.0534, 0.2881], ["O", "8f", 0.106, 0.4777, 0.7948], ["N", "8f", 0.0136, 0.2326, 0.1517], ["N", "8f", 0.0342, 0.3004, 0.8972], ["N", "8f", 0.1763, 0.4521, 0.6671], ["N", "8f", 0.2126, 0.048, 0.5777], ["N", "8f", 0.2365, 0.4824, 0.5722], ["H", "8f", 0.0813, 0.4004, 0.8283], ["H", "8f", 0.0861, 0.4817, 0.5311], ["H", "8f", 0.1167, 0.0334, 0.3416], ["H", "8f", 0.1294, 0.4443, 0.6968], ["H", "8f", 0.1671, 0.4829, 0.3382], ["H", "8f", 0.1948, 0.0694, 0.2185], ["H", "8f", 0.2431, 0.4884, 0.5136]], "relaxed_in": "r²SCAN+rVV10", "starting_structure": "a measured one from the Crystallography Open Database"}, "ground_state": {"method": "r²SCAN+rVV10", "program": "dft", "energy_above_hull_meV_per_atom": 202, "magnetic_order": "none"}, "notes_on_the_results": {"notes": ["By Löwdin's projections, Co's d orbitals hold 7.61 electrons, and dxy + dx²−y² − (dxz + dyz)/2 − dz² is +0.01, with z along the axis of Vzz. These counts move charge from anions to cations, so they compare only between sites with like neighbours, and to about 0.03 electron. A positive imbalance makes Vzz more positive, but uneven p orbitals, which aren't counted, often outweigh it.", "Where the asymmetry is near 1, Vzz's sign and axis say little."]}, "run_times": {"this_property": ["r²SCAN+rVV10 single point with electric field gradients (80 atoms, 50 k-points): 41 s on 16 vCPUs (AMD EPYC).", "r²SCAN+rVV10 single point (80 atoms, 50 k-points): 58 s on 16 vCPUs (AMD EPYC).", "Together these used 26 vCPU-minutes."]}}